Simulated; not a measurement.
{"formula": "MnO2", "space_group": "I4/m", "property": "altermagnetism and spin splitting", "method": {"name": "r²SCAN+U (U = 1.7 eV on Mn)", "program": "dft", "known_error": "Its classing of a given order agreed with a second analysis for all 137 antiferromagnets in our tests, and r²SCAN overstated the largest splitting by 40% in the one metal that we set against photoemission (Yang et al., arXiv:2405.12575)."}, "notes": ["A mean splitting is over a k-mesh with points where symmetry allows no splitting, which in our tests made it typically 5% too low, and can hide most of a small one.", "The remaining notes are on the crystal's structure and ground state.", "In our tests on oxides, the gap in r²SCAN with a U missed measured ones by 0.5 eV on average, and was about as often too wide as too narrow.", "r²SCAN+U can choose the wrong magnetic order, or give one to a crystal that really has none."], "caution": "The crystal's structure or ground state is in some doubt; see the notes after the results.", "values": {"is_altermagnet": true, "largest_spin_moment_within_a_sphere_μB": 2.59, "wave_type": "d", "mean_splitting_in_the_top_1_eV_of_filled_states_eV": 0.056, "mean_splitting_in_the_bottom_1_eV_of_empty_states_eV": 0.045, "largest_splitting_in_those_filled_states_eV": 0.304, "is_clearly_below_other_sorts_of_order": true, "best_other_order_less_best_altermagnet_meV_per_magnetic_atom": 4.3}, "measured": ["Measured on MnO2 (P42/mnm): ordered moment 2.34 μB (for Mn).", "Measured on MnO2 (rutile, P42/mnm): ordered moment 2.34 μB (for Mn, neutron scattering)."], "structure": {"cell": {"a": 9.717, "c": 2.863}, "sites": [["Mn", "8h", 0.1513, 0.3323, 0], ["O", "8h", 0.0426, 0.6624, 0], ["O", "8h", 0.2966, 0.6555, 0]], "relaxed_in": "r²SCAN+U (U = 1.7 eV on Mn)", "starting_structure": "a calculated one from the Materials Project"}, "ground_state": {"method": "r²SCAN+U", "program": "dft", "energy_above_hull_meV_per_atom": 8, "magnetic_order": "antiferromagnetic"}, "notes_on_the_results": {"notes": ["In the calculated order, spins are parallel out to 2.88 Å, and opposed in all of the Mn–Mn pairs at 3.42 Å and in none at 4.39 Å. The real crystal's pattern can be another.", "It is an altermagnet, of d-wave type. No translation or inversion takes one spin's atoms to the other's, but a fourfold rotation does. So the two spins' bands are split, with a sign that changes across two surfaces through Γ. Of the orders that were searched, the best that isn't an altermagnet lies 8.8 meV per Mn higher. That compares the best order of each sort on the structure and k-points of the search's rougher runs, and so leaves out what each gains by relaxing. An order that alternates from cell to cell is no altermagnet. For each of the 3 distinct ways to double the cell, the one that is most like this order was also run, with no atom moved from this order's own relaxed structure. The lowest of those, which alternates across the (110) planes, lies 4.3 meV per Mn higher. The energy that is given for the best other order counts the lowest of the doubled cells too.", "The splittings leave out spin–orbit coupling, and are between each band and the same band of the other spin at its k-point. The largest splitting found in the top 1 eV of the filled states is 0.30 eV, between −1.24 and −0.94 eV from the valence top, at a point near k = (0.2, 0.6, 0). Bands are paired in order of energy, which understates a splitting where they cross. Here k is in the reciprocal axes of the conventional cell.", "The remaining notes are on the crystal's structure and ground state.", "The crystal lies 8 meV per atom above another structure of this formula, a measured one (COD 1514234) in space group P4_2/mnm."]}, "run_times": {"this_property": ["r²SCAN+U single point, 4 runs (spin-polarised): from 9 s (12 atoms, 192 k-points) to 24 s (24 atoms, 96 k-points) on 16 vCPUs (AMD EPYC), summing to 57 s."]}}